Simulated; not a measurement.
{"formula": "Sc3PdAg2", "space_group": "P4/mmm", "property": "optical response and colour of a metal", "method": {"name": "r²SCAN", "program": "dft", "known_error": "In our tests on 21 metals, its reflectance near 633 nm missed the measured one by 4 percentage points in the median, but by 19 to 28 in copper, TiN and AuAl₂, and in an earlier test by 38 in VN."}, "notes": ["The spectrum is that of independent particles, without local fields or spin–orbit coupling. The free electrons' damping isn't calculated, but taken as 0.1 eV. The transitions between bands are smeared by 0.1 eV, and their lifetimes, which would smooth peaks and dips, are left out.", "A reflectance is a flat surface's at normal incidence, and the colour is that of its mirror reflection in daylight. They and ε are means over polarisations. The film is free-standing and has that mean ε, and the sunlight is AM1.5G. The sphere is far smaller than the wavelength, and a value for a range is a mean over photon energy. The dip is the lowest clear local minimum from 390 to 750 nm, and its place is only rough.", "r²SCAN puts the filled d bands of Ag too high, so any transitions from them begin too low, in a true metal by some tenths of an eV.", "The lowest plasmon is taken as the first energy at which ε₁ rises through zero with an ε₂ under 2, or under 5 if that zero is sharp. The strongest peak of energy loss can lie far higher. Over 8 eV ε₁ often grazes zero, so the plasmon can be many eV wide, and another zero could have counted. Its energy hasn't been tested against measurement."], "structure": {"cell": {"a": 3.368, "c": 10.162}, "sites": [["Sc", "1a", 0, 0, 0], ["Sc", "2g", 0, 0, 0.3432], ["Pd", "1d", 0.5, 0.5, 0.5], ["Ag", "2h", 0.5, 0.5, 0.1714]], "relaxed_in": "r²SCAN", "starting_structure": "a calculated one from the Alexandria database"}, "values": {"unscreened_plasma_energy_of_free_electrons_eV": 5.25, "least_unscreened_plasma_energy_over_polarisations_eV": 4.58, "polarisation_of_plasmon_and_onset": "across c", "lowest_plasmon_eV": 11.33, "interband_onset_eV": null, "reflectance_percent": {"450 nm": 31, "550 nm": 34, "633 nm": 50, "650 nm": 53}, "permittivity_at_633_nm": {"ε1": -3.4, "ε2": 6.1}, "dip_in_reflectance": {"wavelength_nm": 490, "reflectance_percent": 29}, "interband_ε2": {"0.5 eV": 47, "0.75 eV": 19, "1 eV": 9.9, "1.25 eV": 5.8, "1.5 eV": 6.0, "2 eV": 5.6, "3 eV": 7.3, "5 eV": 8.7}, "plasmonic_quality_−ε1/ε2_at_633_nm": 0.56, "colour_CIELAB": {"L*": 67, "a*": 12, "b*": 8, "C*": 14}, "sunlight_absorbed_by_an_opaque_piece_percent": 40, "daylight_through_a_10_nm_film_percent": 56, "width_of_hyperbolic_range_eV": 0.0, "absorption_of_a_small_sphere_in_water_um2_per_um3": {"400 to 700 nm": 29, "700 to 1350 nm": 9.3}, "mean_interband_ε2_from_800_to_2500_nm": 14}, "ground_state": {"method": "r²SCAN", "program": "dft", "energy_above_hull_meV_per_atom": 3, "magnetic_order": "none"}, "notes_on_the_results": {"notes": ["The free electrons' plasma energy is 5.25 eV (5.6 across c and 4.6 along c). The plasmon is given for light polarised across c, where the crystal conducts best. That polarisation's ε₁ first rises through zero at 2.28 eV, but with an ε₂ of 5.5 that is too damped to count as a plasmon. The lowest zero that is sharp, or has little loss, is the plasmon at 11.33 eV.", "Up to 8 eV, the mean ε₂ of the transitions between bands has local peaks of 7.5 at 3.6 eV and 9.0 at 6.5 eV. For light polarised across c, the ε₂ of the transitions between bands is already over 1 at 0.3 eV, the lowest energy that is looked at, so no onset is given. A clear window, in which it stays under 1 just above the plasmon, is looked for only where the plasmon lies under 5 eV.", "At 633 nm, depending on the polarisation, it reflects 49% across c and 51% along c, a contrast of 2 points.", "Between 0.5 and 5 eV, a small sphere of it in water absorbs with its most prominent peak at 2.06 eV, where its cross-section for each volume is 36 μm² per μm³ and ε is −2.1 + 5.7i for the polarisation that absorbs most. By 5 eV that cross-section has risen further, to 49. The sphere's plasmon needs ε₁ near −3.5 and a small ε₂.", "From 5.92 eV to 6.33 eV, ε₁ is negative for one polarisation and positive for another, and that is the widest of several such stretches. But to count as hyperbolic it has to be larger in size than ε₂ in both, and no such range is 0.05 eV wide. Within that stretch it comes nearest at 6.24 eV, where ε is −0.43 + 8.2i across c and 0.38 + 7.8i along c."]}, "run_times": {"this_property": ["r²SCAN single point with independent-particle optics (6 atoms, 486 k-points, 102 bands, k·p interpolation between the k-points): 61 s on 4 vCPUs (AMD EPYC)."]}}